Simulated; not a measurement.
{"step": "CH3OH* + Br* → CH3O* + HBr*", "face": "W(110)", "about": "Part of a network of reactions for the thermal atomic layer deposition of W on itself. The slab was cut from the crystal at rev-vdW-DF2's lattice (a = 3.172 Å), and is 6.7 Å thick, with its lowest 50% of atoms held. In rev-vdW-DF2's tests of this slab with Cl, CO and an adatom, a finer k-mesh than the energies' moved an energy of adsorption by up to 0.04 eV (2.1%), a wider cell (where the site was the same) by 0.010 eV (0.5%), and more held layers by 0.02 eV (0.8%), where the percentages are of those energies' mean size.", "method": "Plane-wave PAW DFT in our DFT code. rev-vdW-DF2 made the structures and vibrations, from starts that learned potentials proposed, and r²SCAN+rVV10, optB88-vdW and RPBE are single points on those structures. optB88-vdW is close kin to rev-vdW-DF2, so their agreement shows little, and RPBE has no dispersion, so it binds large fragments too weakly. A star marks what is adsorbed. Each fragment is alone in its cell on a clean face, where a film that grows is crowded and rough. Energies are electronic, with no zero-point energy unless they say so. The slab is W64, with its lowest 32 atoms held, in a cell of 1.14 nm² by 25 Å, with a dipole correction. Its k-mesh is 3×3 for structures and 3×3 for energies, which are extrapolated from a Gaussian smearing of 0.2 eV. Each energy had a search for lower electronic states. rev-vdW-DF2's also tested for a magnet, and the other methods have spin only where it found one. Wavenumbers are with the slab held still, so by the reduced mass the stretch of a bond to one of its atoms is too low, by up to about half where that atom is much the lighter. Reactants and products are each at their lowest found, and apart, from runs that aren't among those timed here. Atoms count as bonded within 1.22 times the sum of their covalent radii plus 0.1 Å, and hollows of different stacking aren't told apart.", "search": "The learned potential PET-MAD began 18 scans and 40 guesses with the bonds half made, and refined the lowest, which it also tried at 24 other places. Another learned potential climbed from 32 copies of the lowest tops. DFT tried 3 of the lowest paths, and a lower one may exist. Moves between sites and conformers are taken to be faster than the step. One calculator jumped between all these structures, which is the likely cause of any warning on its trajectory's energy.", "known_errors": ["Against 15 barriers of small molecules on Ru, Rh, Ir and NiAl, derived from measurements (three are those of functionals that match molecular beams, one of them RPBE), the mean absolute error was 0.41 eV (46% of the mean size) in rev-vdW-DF2, 0.50 (55%) in r²SCAN+rVV10, 0.35 (39%) in optB88-vdW and 0.16 (18%) in RPBE. On average rev-vdW-DF2 put the 7 from the gas 0.56 eV (77%) too low, the 5 splittings on the surface 0.29 eV (31%) too low and the 3 recombinations 0.28 eV (22%) too high. In rev-vdW-DF2, 29 differences between them of over 0.2 eV (0.87 on average) were 58% off, and 86% had the right sign. So rev-vdW-DF2 missed our pass mark (0.2 eV and 25%, with differences under 50% off and 85% right in sign). RPBE met it. Trends between faces are barely tested. No measured case had a halogen, a precursor or a large ligand, or was on Mo or a silicide.", "A random 162 steps were searched again on PET-MAD alone, about three times as hard and from another seed. In rev-vdW-DF2 its top was over 0.1 eV lower (about 14% of a typical barrier) in 24, and that much higher in 11. Only 10 of the lower ones were converged saddles that lead to the products, and those were at most 0.5 eV lower.", "As a test of the program alone, VASP made r²SCAN+rVV10 single points on the same structures for 1099 steps of smaller fragments without spin. Its barriers differed from our DFT code's by a mean 0.004 eV (0.6% of their mean size), and by at most 0.03."], "outcome": "The top is a saddle that was converged on DFT's forces, with a negative curvature along its mode. DFT relaxations from its two sides gave the structures before and after it. Those could stop at 0.05 eV/Å, so either may be a shelf and no true minimum.", "top_above_the_reactants_eV": {"rev-vdW-DF2": 1.3, "r²SCAN+rVV10": 1.44, "optB88-vdW": 1.27, "RPBE": 1.47, "range": "0.20 eV, 15% of their mean size (0.17 eV without RPBE)"}, "reaction_energy_eV": {"rev-vdW-DF2": 1.02, "r²SCAN+rVV10": 1.12, "optB88-vdW": 0.98, "RPBE": 1.12, "range": "0.14 eV, 13% of their mean size (0.14 eV without RPBE)", "signs": "agree"}, "rates": {"about": "By transition-state theory, at kT/h over the highest in free energy of the top and the two sides, with no tunnelling, diffusion or count of equivalent paths. Where two fragments meet, a constant is per site, and is to be multiplied by both coverages. The adsorbate's atoms vibrate harmonically on a rigid slab, with imaginary modes and those under 50 cm⁻¹ raised to that, which understates the entropy of what is loosely bound.", "°C": [200, 300, 400], "forward": {"rev-vdW-DF2_zero_point_change_to_the_top_eV": -0.16, "rev-vdW-DF2_prefactor_over_the_top_at_300_°C_per_s": "1.3e+12", "log10_rate_constant_per_s": {"rev-vdW-DF2": [-0.1, 2.0, 3.6], "r²SCAN+rVV10": [-1.6, 0.8, 2.5], "optB88-vdW": [0.2, 2.3, 3.8], "RPBE": [-1.9, 0.6, 2.3], "range": [2.1, 1.7, 1.5], "range_without_RPBE": [1.8, 1.5, 1.3]}}, "backward": {"rev-vdW-DF2_zero_point_change_to_the_top_eV": -0.03, "rev-vdW-DF2_prefactor_over_the_top_at_300_°C_per_s": "7.8e+11", "log10_rate_constant_per_s": {"rev-vdW-DF2": [9.2, 9.7, 10.0], "r²SCAN+rVV10": [8.8, 9.4, 9.7], "optB88-vdW": [9.2, 9.6, 10.0], "RPBE": [8.5, 9.1, 9.5], "range": [0.7, 0.6, 0.5], "range_without_RPBE": [0.4, 0.3, 0.3]}}}, "in_rev-vdW-DF2": {"apart": {"CH3OH*": "O to 1 W", "Br*": "Br to 3 W", "HBr*": "Br to 1 W", "CH3O*": "O to 3 W"}, "along_the_path": {"before": {"eV_against_the_top_on_the_structures_mesh": -1.11, "parting_O5–H6_Å": 0.99, "forming_H6–Br7_Å": 2.48, "bonded": "O to 2 W; Br to 3 W"}, "top": {"eV_against_the_top_on_the_structures_mesh": 0.0, "parting_O5–H6_Å": 2.71, "forming_H6–Br7_Å": 1.5, "bonded": "O to 2 W; Br to 2 W"}, "after": {"eV_against_the_top_on_the_structures_mesh": -0.2, "parting_O5–H6_Å": 4.19, "forming_H6–Br7_Å": 1.47, "bonded": "O to 3 W; Br to 1 W"}}, "at_the_top": {"bonds_to_the_slab_Å": {"O5–W(s)": [2.12, 2.14], "Br7–W(s)": [2.75, 3.02]}, "own_bonds_Å": {"C1–H2": 1.11, "C1–H3": 1.1, "C1–H4": 1.1, "C1–O5": 1.43, "H6–Br7": 1.5}, "bader_charge_e": -0.71, "bader_charges_e": {"C1": 0.46, "H2": 0.01, "H3": 0.03, "H4": 0.01, "O5": -1.14, "H6": 0.08, "Br7": -0.15}, "work_function_eV": {"clean": 5.02, "with_it": 4.2}, "d_band_centre_of_the_bonded_atoms_when_clean_eV": 0.0, "largest_move_of_a_slab_atom_Å": 0.08, "wavenumbers_cm-1": "26i 59 90 95 123 153 218 280 319 354 445 968 1106 1133 1397 1411 1425 1914 2839 2950 2998", "structure_Å": "C1 0.00 0.00 2.86; H2 -1.06 -0.21 2.60; H3 0.04 0.91 3.49; H4 0.42 -0.86 3.40; O5 0.77 0.22 1.67; H6 2.80 -0.31 3.39; Br7 3.91 0.15 2.50; W(s) 1.19 -1.07 0.04; W(s) 0.24 1.55 0.08; W(s) 3.96 -1.05 0.04; W(s) 3.06 1.60 -0.01"}}, "run_times": ["a search for a fragment's poses with the learned potential PET-MAD (70 atoms): 102 s on 16 vCPUs (Intel Xeon).", "a search for a step's saddles with the learned potential PET-MAD (71 atoms): 1,283 s on 16 vCPUs (AMD EPYC).", "rev-vdW-DF2 search for a saddle and its ends in our DFT code, with the learned potential PET-MAD choosing the steps, 2 runs (71 atoms): 2,538 to 6,230 s each on 16 vCPUs (Intel Xeon).", "rev-vdW-DF2 relaxation of a slab in our DFT code (64 atoms): 78 s on 16 vCPUs (Intel Xeon).", "rev-vdW-DF2 single point on a slab in our DFT code, with a search for lower electronic states, 3 runs (64 to 71 atoms): 122 to 525 s each on 16 vCPUs (AMD EPYC, Intel Xeon).", "r²SCAN+rVV10 single point on a slab in our DFT code, with a search for lower electronic states, 2 runs (64 to 71 atoms): 151 to 251 s each on 16 vCPUs (AMD EPYC, Intel Xeon).", "optB88-vdW single point on a slab in our DFT code, with a search for lower electronic states, 2 runs (64 to 71 atoms): 45 to 179 s each on 16 vCPUs (AMD EPYC, Intel Xeon).", "RPBE single point on a slab in our DFT code, with a search for lower electronic states, 2 runs (64 to 71 atoms): 29 to 53 s each on 16 vCPUs (AMD EPYC).", "searches for saddles and their ends with a learned potential, and not DFT (71 atoms): 30 s on one shared H100.", "rev-vdW-DF2 force constants of an adsorbate by finite differences in our DFT code, 2 runs (71 atoms): 415 to 826 s each on 16 vCPUs (AMD EPYC)."]}